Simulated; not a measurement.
{"step": "SiF(CH3)2* → SiFCH3* + CH3*", "face": "W(110)", "about": "Part of a network of reactions for the thermal atomic layer deposition of W on itself. The slab was cut from the crystal at rev-vdW-DF2's lattice (a = 3.172 Å), and is 6.7 Å thick, with its lowest 50% of atoms held. In rev-vdW-DF2's tests of this slab with Cl, CO and an adatom, a finer k-mesh than the energies' moved an energy of adsorption by up to 0.04 eV (2.1%), a wider cell (where the site was the same) by 0.010 eV (0.5%), and more held layers by 0.02 eV (0.8%), where the percentages are of those energies' mean size.", "method": "Plane-wave PAW DFT in our DFT code. rev-vdW-DF2 made the structures and vibrations, from starts that learned potentials proposed, and r²SCAN+rVV10, optB88-vdW and RPBE are single points on those structures. optB88-vdW is close kin to rev-vdW-DF2, so their agreement shows little, and RPBE has no dispersion, so it binds large fragments too weakly. A star marks what is adsorbed. Each fragment is alone in its cell on a clean face, where a film that grows is crowded and rough. Energies are electronic, with no zero-point energy unless they say so. The slab is W64, with its lowest 32 atoms held, in a cell of 1.14 nm² by 25 Å, with a dipole correction. Its k-mesh is 3×3 for structures and 3×3 for energies, which are extrapolated from a Gaussian smearing of 0.2 eV. Each energy had a search for lower electronic states. rev-vdW-DF2's also tested for a magnet, and the other methods have spin only where it found one. Wavenumbers are with the slab held still, so by the reduced mass the stretch of a bond to one of its atoms is too low, by up to about half where that atom is much the lighter. Reactants and products are each at their lowest found, and apart, from runs that aren't among those timed here. Atoms count as bonded within 1.22 times the sum of their covalent radii plus 0.1 Å, and hollows of different stacking aren't told apart.", "search": "The learned potential PET-MAD began 18 scans and 40 guesses with the bonds half made, and refined the lowest, which it also tried at 24 other places. Another learned potential climbed from 32 copies of the lowest tops. DFT tried 4 of the lowest paths, and a lower one may exist. Moves between sites and conformers are taken to be faster than the step. One calculator jumped between all these structures, which is the likely cause of any warning on its trajectory's energy.", "known_errors": ["Against 15 barriers of small molecules on Ru, Rh, Ir and NiAl, derived from measurements (three are those of functionals that match molecular beams, one of them RPBE), the mean absolute error was 0.41 eV (46% of the mean size) in rev-vdW-DF2, 0.50 (55%) in r²SCAN+rVV10, 0.35 (39%) in optB88-vdW and 0.16 (18%) in RPBE. On average rev-vdW-DF2 put the 7 from the gas 0.56 eV (77%) too low, the 5 splittings on the surface 0.29 eV (31%) too low and the 3 recombinations 0.28 eV (22%) too high. In rev-vdW-DF2, 29 differences between them of over 0.2 eV (0.87 on average) were 58% off, and 86% had the right sign. So rev-vdW-DF2 missed our pass mark (0.2 eV and 25%, with differences under 50% off and 85% right in sign). RPBE met it. Trends between faces are barely tested. No measured case had a halogen, a precursor or a large ligand, or was on Mo or a silicide.", "A random 162 steps were searched again on PET-MAD alone, about three times as hard and from another seed. In rev-vdW-DF2 its top was over 0.1 eV lower (about 14% of a typical barrier) in 24, and that much higher in 11. Only 10 of the lower ones were converged saddles that lead to the products, and those were at most 0.5 eV lower.", "As a test of the program alone, VASP made r²SCAN+rVV10 single points on the same structures for 1099 steps of smaller fragments without spin. Its barriers differed from our DFT code's by a mean 0.004 eV (0.6% of their mean size), and by at most 0.03."], "outcome": "The top is a saddle that was converged on DFT's forces, with a negative curvature along its mode. DFT relaxations from its two sides gave the structures before and after it. Those could stop at 0.05 eV/Å, so either may be a shelf and no true minimum.", "top_above_the_reactants_eV": {"rev-vdW-DF2": 0.52, "r²SCAN+rVV10": 0.51, "optB88-vdW": 0.59, "RPBE": 0.63, "range": "0.12 eV, 21% of their mean size (0.08 eV without RPBE)"}, "reaction_energy_eV": {"rev-vdW-DF2": -0.44, "r²SCAN+rVV10": -0.54, "optB88-vdW": -0.32, "RPBE": -0.35, "range": "0.22 eV, 53% of their mean size (0.22 eV without RPBE)", "signs": "agree"}, "rates": {"about": "By transition-state theory, at kT/h over the highest in free energy of the top and the two sides, with no tunnelling, diffusion or count of equivalent paths. Where two fragments meet, a constant is per site, and is to be multiplied by both coverages. The adsorbate's atoms vibrate harmonically on a rigid slab, with imaginary modes and those under 50 cm⁻¹ raised to that, which understates the entropy of what is loosely bound.", "°C": [200, 300, 400], "forward": {"rev-vdW-DF2_zero_point_change_to_the_top_eV": -0.05, "rev-vdW-DF2_prefactor_over_the_top_at_300_°C_per_s": "4.9e+12", "log10_rate_constant_per_s": {"rev-vdW-DF2": [7.7, 8.6, 9.2], "r²SCAN+rVV10": [7.8, 8.7, 9.3], "optB88-vdW": [6.9, 7.9, 8.7], "RPBE": [6.5, 7.6, 8.4], "range": [1.3, 1.1, 0.9], "range_without_RPBE": [0.9, 0.8, 0.6]}}, "backward": {"rev-vdW-DF2_zero_point_change_to_the_top_eV": 0.02, "rev-vdW-DF2_prefactor_over_the_top_at_300_°C_per_s": "6.1e+12", "log10_rate_constant_per_s": {"rev-vdW-DF2": [2.3, 4.1, 5.4], "r²SCAN+rVV10": [1.4, 3.4, 4.8], "optB88-vdW": [2.8, 4.6, 5.8], "RPBE": [2.1, 4.0, 5.3], "range": [1.4, 1.2, 1.0], "range_without_RPBE": [1.4, 1.2, 1.0]}}}, "in_rev-vdW-DF2": {"apart": {"SiF(CH3)2*": "Si to 3 W; F to 1 W", "CH3*": "C to 3 W", "SiFCH3*": "Si to 4 W; F to 1 W"}, "along_the_path": {"before": {"eV_against_the_top_on_the_structures_mesh": -0.52, "parting_Si5–C6_Å": 1.91, "bonded": "Si to 3 W; F to 1 W"}, "top": {"eV_against_the_top_on_the_structures_mesh": 0.0, "parting_Si5–C6_Å": 2.31, "bonded": "Si to 3 W; C to 2 W; H to 1 W; F to 1 W"}, "after": {"eV_against_the_top_on_the_structures_mesh": -0.48, "parting_Si5–C6_Å": 3.29, "bonded": "Si to 3 W; C to 3 W; H to 1 W; F to 1 W"}}, "at_the_top": {"bonds_to_the_slab_Å": {"Si5–W(s)": [2.48, 2.65, 2.91], "C6–W(s)": [2.39, 2.57], "H8–W(s)": [2.04], "F10–W(s)": [2.41]}, "own_bonds_Å": {"C1–Si5": 1.88, "Si5–C6": 2.31, "C6–H8": 1.16, "Si5–F10": 1.71}, "bader_charge_e": -0.56, "bader_charges_e": {"C1": -0.72, "Si5": 1.47, "C6": -0.55, "F10": -0.87}, "work_function_eV": {"clean": 5.02, "with_it": 4.38}, "d_band_centre_of_the_bonded_atoms_when_clean_eV": 0.0, "largest_move_of_a_slab_atom_Å": 0.09, "wavenumbers_cm-1": "111i 69 89 106 125 162 190 221 262 313 336 359 580 606 692 738 766 809 1196 1229 1360 1391 1403 1460 2315 2868 2927 2941 3023 3025", "structure_Å": "C1 0.00 0.00 3.84; H2 0.52 -0.95 4.03; H3 0.75 0.81 3.88; H4 -0.76 0.15 4.62; Si5 -0.75 -0.07 2.12; C6 -1.92 1.92 2.12; H7 -1.55 2.92 2.40; H8 -3.07 2.07 2.01; H9 -1.97 1.40 3.09; F10 -2.28 -0.77 2.40; W(s) -2.54 -0.98 0.01; W(s) -0.68 1.64 0.09; W(s) 0.26 -0.94 0.03; W(s) -3.41 1.70 0.03"}}, "run_times": ["a search for a fragment's poses with the learned potential PET-MAD (74 atoms): 351 s on 16 vCPUs (Intel Xeon).", "a search for a step's saddles with the learned potential PET-MAD (74 atoms): 488 s on 16 vCPUs (Intel Xeon).", "rev-vdW-DF2 search for a saddle and its ends in our DFT code, with the learned potential PET-MAD choosing the steps, 2 runs (74 atoms): 639 to 2,566 s each on 16 vCPUs (AMD EPYC, Intel Xeon).", "rev-vdW-DF2 relaxation of a slab in our DFT code (64 atoms): 78 s on 16 vCPUs (Intel Xeon).", "rev-vdW-DF2 single point on a slab in our DFT code, with a search for lower electronic states, 3 runs (64 to 74 atoms): 122 to 1,670 s each on 16 vCPUs (AMD EPYC, Intel Xeon).", "r²SCAN+rVV10 single point on a slab in our DFT code, with a search for lower electronic states, 2 runs (64 to 74 atoms): 151 to 327 s each on 16 vCPUs (AMD EPYC, Intel Xeon).", "optB88-vdW single point on a slab in our DFT code, with a search for lower electronic states, 2 runs (64 to 74 atoms): 45 to 70 s each on 16 vCPUs (AMD EPYC).", "RPBE single point on a slab in our DFT code, with a search for lower electronic states, 2 runs (64 to 74 atoms): 29 to 77 s each on 16 vCPUs (AMD EPYC).", "searches for saddles and their ends with a learned potential, and not DFT (74 atoms): 27 s on one shared H100.", "rev-vdW-DF2 force constants of an adsorbate by finite differences in our DFT code, 2 runs (74 atoms): 998 to 1,807 s each on 16 vCPUs (Intel Xeon)."]}